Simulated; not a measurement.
{"formula": "LaTiO3", "space_group": "Pnma", "property": "effective masses", "method": {"name": "r²SCAN+U without spin–orbit coupling or phonons, as the bare bands' conductivity masses, averaged over each edge's carriers at 300 K", "program": "The DFT code and BoltzTraP2 26.3.1"}, "notes": ["A carrier's mass is the harmonic mean over directions.", "The distance to the next band is the least at one k-point, among the states within 0.1 eV of the edge.", "The moments are held in their order, which a real crystal may have lost at 300 K. Another order, even of nearly the same energy, can halve or double a heavy mass.", "These masses can depend strongly on the U, and with the same U two codes differed by a quarter in one of our tests. Real carriers in such a crystal may hop as small polarons, which are left out.", "Coordinates of k are in the reciprocal axes of the conventional cell.", "The remaining notes are on the crystal's structure and ground state.", "r²SCAN+U can choose the wrong magnetic order, or give one to a crystal that really has none.", "A U can give moments to a compound with one d electron that really has none, as it does the metal SrVO₃, and VO₂, whose ions really pair."], "caution": "Some of these results are doubtful; see the notes after them.", "structure": {"cell": {"a": 5.639, "b": 7.962, "c": 5.62}, "sites": [["La", "4c", 0.052, 0.25, 0.492], ["Ti", "4a", 0, 0, 0], ["O", "4c", 0.4903, 0.25, 0.5851], ["O", "8d", 0.2001, 0.5425, 0.7094]], "relaxed_in": "r²SCAN+U (U = 1.4 eV on Ti)", "starting_structure": "a measured one from the Crystallography Open Database"}, "values": {"electron_mass_mₑ": 1.7, "electron_masses_by_direction_mₑ": {"along a": 1.3, "along c": 1.4, "along b": 4.2}, "electron_density_of_states_mass_mₑ": 1.8, "effective_density_of_conduction_states_at_300_K_per_cm3": 6.1e+19, "conduction_bottom_at": "Γ", "distance_to_the_next_conduction_band_of_its_spin_eV": 0.28, "hole_mass_mₑ": 7.3, "hole_masses_by_direction_mₑ": {"along b": 5.7, "along c": 8.0, "along a": 9.2}, "hole_density_of_states_mass_mₑ": 9.7, "effective_density_of_valence_states_at_300_K_per_cm3": 7.6e+20, "valence_top_at": "near k = (0.17, 0.5, 0)", "distance_to_the_next_valence_band_of_its_spin_eV": 0.05}, "ground_state": {"method": "r²SCAN+U", "program": "dft", "energy_above_hull_meV_per_atom": 0, "magnetic_order": "antiferromagnetic"}, "notes_on_the_results": {"notes": ["HSE06 puts the valence top at zone-boundary point k = (0, 0.5, 0), so the holes' masses may differ from these.", "The gap of these bands, 1.05 eV, is well under HSE06's, 1.89, but HSE06 can overstate the gaps of such compounds, so either may be the nearer.", "The remaining notes are on the crystal's structure and ground state.", "The lowest calculated mixture of competing phases rests on the fitted energy of Ti, with which that metal's compounds are usually off by 0.1 eV for each of its atoms, and seldom by over 0.3. Alloys and other metal-rich compounds of Ti are left out in r²SCAN+U, and one of them might lower the mixture."], "on_the_method": {"known_error": "We have no test on magnets or on bands as narrow as its holes', whose masses depend strongly on the functional and the U, and whose real carriers often hop as small polarons."}}, "run_times": {"this_property": ["r²SCAN+U single point with band energies, 7 runs (20 atoms, 150 k-points, spin-polarised): from 32 s (bands at 1 k-point) to 1.8 min (bands at 320 k-points) on 16 vCPUs, summing to 8.6 min.", "BoltzTraP2, band interpolation and Boltzmann transport (20 atoms, 10 bands, 673 irreducible k-points): 31 s on 4 vCPUs (AMD EPYC).", "Together these used 2.3 vCPU-hours."]}}